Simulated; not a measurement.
{"material": "amorphous Si₅₆B₄₄ at 2.219 g/cm³", "family": "covalent amorphous films", "design": {"base": "B", "second": "Si", "second_percent": 56, "third": null, "third_percent": 0, "fourth": null, "fourth_percent": 0, "packing": 94}, "nominal_atomic_percent": {"B": 44.0, "Si": 56.0}, "method": "Learned potentials (NEPs) cooled 6 melts of about 100 atoms (starting temperature 2300 to 2500 K) at 5.1 to 22 K/ps, at the design's density. Of several coolings of each, the amorphous one of lowest energy was annealed by the learned potential PET-MAD. The amorphous ones were 6 from NEP89. r²SCAN+rVV10 then relaxed each glass's atoms at 0 K. Springs hindered gas molecules from forming while it was hot, and where there is Si they also hinder any O from bonding to C or H. The density is an input. So fast a quench leaves far more dangling bonds than a real film has, and the composition may really crystallise or unmix. VASP then calculated the cells in r²SCAN+rVV10 at one k-point, without spin. A cell counts as relaxed if no force is over 0.15 eV/Å. A learned potential proposes how the ions follow a strain or a field, and directions in which it slides are pinned. That can leave one cell's modulus a fifth too high. The moduli are Voigt's averages, an upper bound. Neighbours are counted within 0.4 Å of the sum of their covalent radii but not across four-membered rings, and their means are over the atoms other than hydrogen. The mean bond length averages each kind of bond's median, and leaves out bonds to hydrogen. The formation energy is from the elements' crystals and molecules, whose runs had their own cutoff and k-meshes, with no correction. The electrons' responses are plain r²SCAN's. The spectrum is of independent electrons on a finer mesh, with the empty bands raised by HSE06's shift. The index is at 633 nm, from ε∞ in a finite field, with that spectrum's dispersion. A defect's absorption can pull a cell's index below √ε∞.", "check_against_measurements": {"summary": "Against measurements on deposited films, at their measured densities, this method's mean error, and its root-mean-square error in a change, were: Young's modulus 15% high and 31% (9 cases, and 4 with no value); index 31% high and 76% (10 cases, and 7 with no value); dielectric constant κ 4% low and 23% (13 cases, and 1 with no value). Over amorphous materials of all sorts, they were 1% high and 2% for 50 bond lengths, and 1% high and 13% for 53 coordination numbers. The index did no better than predicting no change. No formation energy or thermal conductivity was compared.", "properties": {"Young's modulus": {"bar": "missed, with an error in a change of 31%, against a bar of 22% and 143% for predicting no change", "least_change_taken_as_resolved": "37%"}, "dielectric constant κ": {"bar": "missed, with an error in a change of 23%, against a bar of 15% and 40% for predicting no change", "least_change_taken_as_resolved": "27%"}, "mean bond length": {"bar": "missed, with an error in a change of 2.7% among films, against a bar of 2% and 22% for predicting no change", "least_change_taken_as_resolved": "4%"}, "mean coordination number": {"bar": "missed, with an error in a change of 13% (15% among films), against a bar of 10% and 69% for predicting no change", "least_change_taken_as_resolved": "17%"}}, "failed": {"refractive index": "an error in a change of 76%, against a bar of 3.5% and 18% for predicting no change"}}, "caution": "Some of these results are doubtful; see the notes after them.", "density_g_per_cm3": {"mean": 2.219, "standard_error": 0.0, "cells": 6}, "youngs_modulus_gpa": {"mean": 141.959, "standard_error": 2.075, "cells": 6}, "mean_coordination": {"mean": 4.69, "standard_error": 0.027, "cells": 6}, "mean_bond_length_angstrom": {"mean": 2.084, "standard_error": 0.002, "cells": 6}, "formation_energy_ev_per_atom": {"mean": 0.314, "standard_error": 0.009, "cells": 6}, "pressure_gpa": {"mean": -4.195, "standard_error": 0.541, "cells": 6}, "reuss_lower_bound_on_youngs_modulus_gpa": 138.292, "neighbours": {"B": {"B": {"number": 3.629, "median_distance_angstrom": 1.793}, "Si": {"number": 1.765, "median_distance_angstrom": 2.078}}, "Si": {"B": {"number": 1.387, "median_distance_angstrom": 2.078}, "Si": {"number": 2.75, "median_distance_angstrom": 2.391}}}, "notes_on_the_results": {"remarks": ["Cell 2 gave no response to a field. The electrons didn't reach self-consistency.", "Cell 3 gave no response to a field. Its gap in r²SCAN is under 0.25 eV, which is too narrow for a finite field.", "Cell 4 gave no response to a field. Its gap in r²SCAN is under 0.25 eV, which is too narrow for a finite field.", "Cell 1's response to a field is kept, but is doubtful. Its gap in r²SCAN is under 0.25 eV on the spectrum's finer mesh, and defect levels often inflate such a cell's ε∞, which here is 16.7.", "HSE06's highest filled and lowest empty levels at Γ, which may be a defect's, lie 0.71, 0.15, 0.41, 0.46 eV apart in the cells. It puts the six levels on each side of the gap 0.34 eV further apart, on average, than r²SCAN does."]}, "run_times": ["melt and quenches on learned NEPs in LAMMPS, and an anneal on PET-MAD-S 1.6, 6 runs (100 atoms): 4,074 to 4,833 s each on 4 vCPUs (AMD EPYC).", "r²SCAN+rVV10 relaxation in VASP, 6 runs (100 atoms): 346 to 1,062 s each on 16 vCPUs (AMD EPYC, Intel Xeon).", "r²SCAN response to a field in VASP (100 atoms): 1,146 s on 16 vCPUs (AMD EPYC).", "r²SCAN+rVV10 force constants in VASP (100 atoms): 519 s on 16 vCPUs (AMD EPYC).", "r²SCAN+rVV10 elastic constants in VASP, 6 runs (100 atoms): 413 to 993 s each on 16 vCPUs (AMD EPYC, Intel Xeon).", "HSE06 levels in VASP, 4 runs (100 atoms): 51 to 84 s each on 16 vCPUs (AMD EPYC, Intel Xeon).", "r²SCAN optical spectrum in VASP, 4 runs (100 atoms): 269 to 385 s each on 16 vCPUs (AMD EPYC).", "r²SCAN response to a field in VASP, with no result, 3 runs: 50 to 3,121 s each on 16 vCPUs (AMD EPYC)."]}